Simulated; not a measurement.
{"title": "Diffusion of Be through HfN, by Hf vacancies", "series": ["Be in conducting nitrides, on a metal's site", "Guests in HfN, on the Hf site"], "method": "Plane-wave PAW DFT in our DFT code, in a neutral periodic cell of the ideal crystal, of fixed size, at 0 K, with no zero-point energy or spin–orbit coupling. The learned potential PET-OMat-S 1.0 proposed starting structures, and gives none of the values. r²SCAN relaxed them with quicker settings: a 2×2×2 k-mesh, a smearing of 0.2 eV, coarser grids, larger cores for a host's late metals, and plane waves that fade out around 390 eV. r²SCAN's energies are single points at those structures, on a 6×6×6 mesh (interpolated from a coarser one) with that cutoff at 510 eV and a search for lower electronic and magnetic states, and are extrapolated from a smearing of 0.1 eV to none. PBEsol, RPBE and optB86b-vdW gave single points on the coarse mesh, with spin only where r²SCAN has moments and with those structures stretched to each one's own lattice, and take r²SCAN's correction for the mesh.", "search": "The potential found 8 forms and tried 74 paths between them. r²SCAN then made 9 relaxations, screened the saddles that could matter by single points, and made 5 climbing-image elastic bands, from bent starts. No saddle's vibrations were calculated. The search allows one vacancy, within 5.8 Å of the guest, and at most one host atom on a wrong site, so it leaves out clusters of vacancies. This is diffusion through the perfect lattice, while in a real film grain boundaries are often much faster.", "definitions": "The migration barrier is the highest saddle of the lowest path found on which the guest can travel without end, over the defect's lowest form. The pair has to travel as a whole, so the vacancy must also get round the guest, or leave it and come back. A binding energy is positive where the two attract. The activation energies are the highest saddle over the lone guest on its site, with and without the cost of making the vacancy, and hold at low temperature while few guests are paired. But where a vacancy costs less than the binding energy, most guests on these sites are paired in equilibrium, so the one with equilibrium vacancies counts from the pair, and equals the migration barrier. Clusters aren't allowed for. A guest that prefers another sort of site has to pay that difference too. A removed host atom goes to a reservoir at either of two limits. Each is where the host meets that pure element (hexagonal close-packed Hf; N₂ gas) or, if that comes first, where the other element's vacancies cost nothing. Each method has its own limits, which are named as in r²SCAN. These are outer bounds, which ignore antisites, the host's other compounds and any that the guest would form. A relaxation volume is by how much the defect would swell a free crystal, and directions are on the conventional cell's three axes.", "known_errors": "Against measurements, the main method's activation energies with equilibrium vacancies, taken at a pure element's chemical potential or midway between the two and not at these records' narrower limits, were 51% off on average (2.25 eV, and at worst 101% too high, for Mo in MoSi₂) for 10 cases in TiC, ZrC, NbC, NiAl, MoSi₂, TiSi₂, CoSi₂ and TiN, and 9 were too high. That misses our mark for the values. The other functionals erred alike. The cell's size and the search's limits explain a part. The rest, which wasn't tested, is probably that real samples are off stoichiometry, and diffuse by clusters of defects or along boundaries. So diffusion in a real film may be many decades faster. The barrier wasn't checked apart from the other terms. In tests, a final mesh 1.6 times as dense moved 9 barriers by 0.01 eV on average (0.4% of their size, and 0.03 eV at most), and 21 vacancies' formation energies by 0.03 eV on average (1.4% of their size, and 0.13 eV at most). Cells of twice the size moved 14 barriers by 0.09 eV on average (3.0% of their size, and 0.39 eV at most), and 12 vacancies' formation energies by 0.07 eV on average (2.3% of their size, and 0.29 eV at most). VASP in our DFT code's place moved 7 barriers by 0.01 eV on average (0.3% of their size, and 0.02 eV at most), and 4 vacancies' formation energies by 0.01 eV on average (0.3% of their size, and 0.02 eV at most). The search can miss a lower path or form. Of 53 routes that a test searched again, twice as hard and with other potentials, 4 ended with a saddle or a resting form over 0.1 eV lower, and 2 with one that much higher, by up to 23% of the barrier. Binding energies are less sure in proportion. The denser mesh moved 7 of them by 0.03 eV on average (9% of their size, and 0.06 eV at most), and the larger cells moved 10 by 0.04 eV (10%, and 0.14 eV at most).", "host": {"name": "HfN", "structure": "rock salt", "space_group": "Fm-3m (225)", "r²SCAN lattice constants, Å": [4.526, 4.526, 4.526], "r²SCAN bulk modulus, GPa": 282, "supercell": "128 sites, at least 12.8 Å from their images", "formation energy, eV per atom": {"r²SCAN": -1.88, "PBEsol": -1.88, "RPBE": -1.46, "optB86b-vdW": -1.88}, "r²SCAN mean Bader charges, e": {"Hf": 2.02, "N": -2.02}, "r²SCAN chemical potentials, in eV from the pure elements'": {"Hf-rich (where N vacancies cost nothing)": {"Hf": -0.43, "N": -3.33}, "N-rich (where Hf vacancies cost nothing)": {"Hf": -1.31, "N": -2.44}}}, "values": {"migration barrier, eV": {"r²SCAN": 3.54, "PBEsol": 3.53, "RPBE": 3.24, "optB86b-vdW": 3.49}, "vacancy's formation energy, eV": {"against pure Hf": {"r²SCAN": 1.31, "PBEsol": 2.24, "RPBE": 1.14, "optB86b-vdW": 1.97}, "Hf-rich (where N vacancies cost nothing)": {"r²SCAN": 0.89, "PBEsol": 1.9, "RPBE": 0.77, "optB86b-vdW": 1.66}, "N-rich (where Hf vacancies cost nothing)": {"r²SCAN": 0.0, "PBEsol": 0.0, "RPBE": 0.0, "optB86b-vdW": 0.0}}, "activation energy with equilibrium vacancies, eV": {"Hf-rich (where N vacancies cost nothing)": {"r²SCAN": 4.09, "PBEsol": 5.16, "RPBE": 3.65, "optB86b-vdW": 4.84}, "N-rich (where Hf vacancies cost nothing)": {"r²SCAN": 3.54, "PBEsol": 3.53, "RPBE": 3.24, "optB86b-vdW": 3.49}}, "binding energy of the lowest pair, eV": {"r²SCAN": 0.34, "PBEsol": 0.27, "RPBE": 0.36, "optB86b-vdW": 0.31}, "activation energy at a fixed concentration of vacancies, eV": {"r²SCAN": 3.2, "PBEsol": 3.26, "RPBE": 2.88, "optB86b-vdW": 3.18}, "the path's highest hop that moves the guest": {"in which": "the guest moves 1.7 Å", "its top over the lowest pair, eV": {"r²SCAN": 0.8, "PBEsol": 0.65, "RPBE": 0.77, "optB86b-vdW": 0.71}}, "directions": "That barrier is for travel in all three dimensions.", "agreement": "r²SCAN, PBEsol, RPBE and optB86b-vdW put the migration barrier from 3.24 to 3.54 eV, a spread of 8% of r²SCAN's value."}, "rates": {"about": "Each is log₁₀ of a rate in s⁻¹, as ν exp(−E/kT) with that functional's energy. ν is 3 THz, the frequency in a sine-shaped well of the limiting hop's r²SCAN height, length and mass. That leaves out the entropy and the number of equivalent hops, which can add two or more decades, and an error of 0.1 eV is 0.75 decades at 400 °C.", "one pair's passages over the highest saddle": {"100 °C": {"r²SCAN": -35.4, "PBEsol": -35.2, "RPBE": -31.3, "optB86b-vdW": -34.7}, "400 °C": {"r²SCAN": -14.1, "PBEsol": -13.9, "RPBE": -11.8, "optB86b-vdW": -13.7}, "800 °C": {"r²SCAN": -4.2, "PBEsol": -4.1, "RPBE": -2.8, "optB86b-vdW": -3.9}}}, "the lowest form, in r²SCAN": {"form": "The guest lies off the sites, 1.59 Å from the nearest. Empty sites: Hf (1.6 Å from the guest), Hf (1.6 Å from the guest).", "guest's nearest atoms' distances, Å": {"N": [1.59, 1.59]}, "guest's Bader charge, e": 1.67, "guest's Bader volume, Å³": 2.2, "guest's moment, μB": 0.0, "relaxation volume, Å³": -4.5, "atoms around the guest (x y z from it, Å)": "N 0.00 1.13 -1.12; N 0.00 -1.12 1.13; Hf -2.24 1.10 -1.09; Hf 2.24 1.11 -1.08; Hf -2.24 -1.09 1.10; Hf 2.24 -1.08 1.11; N -2.34 -1.13 -1.13; N 2.34 -1.13 -1.13; N 2.34 1.15 1.15; N -2.34 1.15 1.15"}, "the highest saddle, in r²SCAN": {"on a hop in which": "an atom of Hf moves 2.92 Å", "that atom's nearest atoms' distances, Å": {"N": [1.95, 2.06, 2.12, 2.22], "Be": [2.48]}, "guest's nearest atoms' distances, Å": {"N": [1.64, 1.72, 1.76]}, "guest's Bader charge, e": 1.68, "guest's Bader volume, Å³": 1.9, "guest's moment, μB": 0.0, "relaxation volume, Å³": 1.2, "atoms around the guest (x y z from it, Å)": "N -0.40 -0.42 -1.53; N 1.53 -0.33 0.70; N -0.38 1.62 0.60; Hf 0.42 0.70 2.34; Hf 1.90 -0.44 -1.63; Hf -0.42 1.89 -1.66; Hf 2.00 1.95 0.50; N -2.74 -0.46 0.69; N -0.44 -2.78 0.69; N 1.85 1.84 -1.67; Hf -2.68 -0.45 -1.54; Hf -0.42 -2.71 -1.54; Hf -2.66 1.76 0.72; Hf 1.78 -2.64 0.73; N -0.66 -0.69 3.19"}, "path": {"about": "Energies here are r²SCAN's with the quicker settings, over form A, which is the lowest with the final ones. These hops can be repeated without end, and each round advances the guest by 1.6 Å along [1 0 -1] on average.", "forms": {"A": {"energy, eV": 0.0, "form": "The guest lies off the sites, 1.59 Å from the nearest. Empty sites: Hf (1.6 Å from the guest), Hf (1.6 Å from the guest)."}, "B": {"energy, eV": 0.73, "form": "The guest lies off the sites, 0.76 Å from the nearest. Empty sites: Hf (0.8 Å from the guest), Hf (3.2 Å from the guest)."}}, "hops": [{"from": "A", "to": "B", "in which": "the guest moves 1.7 Å", "top, eV": 0.82}, {"from": "B", "to": "B", "in which": "an atom of Hf moves 2.92 Å", "top, eV": 3.65}, {"from": "B", "to": "A", "in which": "the guest moves 1.7 Å", "top, eV": 0.82}]}, "run_times": ["r²SCAN relaxation of the perfect supercell, in our DFT code (128 atoms): 129 s on 16 vCPUs (AMD EPYC).", "r²SCAN single points at the full cutoff, on the fine mesh with a search for lower electronic states, and on the coarse mesh, in our DFT code, 7 runs (127 to 128 atoms): 47 to 53 s each on one H100.", "single points in PBEsol, RPBE, optB86b-vdW, in our DFT code, 2 runs (127 to 128 atoms): 206 to 272 s each on 8 vCPUs (AMD EPYC).", "relaxations of a reference crystal or molecule in each functional, in our DFT code, 8 runs (2 atoms): 6 to 22 s each on 8 vCPUs (AMD EPYC).", "a search for forms and paths with the learned potential PET-OMat-S 1.0, which only proposes structures (127 atoms): 1,532 s on 8 vCPUs (AMD EPYC).", "a stretch of the search for the lowest path, which is many r²SCAN relaxations and elastic bands, in our DFT code (127 atoms): 178 s on one H100.", "single points in PBEsol, RPBE, optB86b-vdW, in our DFT code, 2 runs (127 to 128 atoms): 16 to 40 s each on one H100.", "a search for single sites' forms with the learned potential PET-OMat-S 1.0, which only proposes structures, 2 runs (127 to 128 atoms): 118 to 274 s each on 4 vCPUs (AMD EPYC, Intel Xeon).", "r²SCAN relaxations of one site, in our DFT code, 2 runs (127 to 128 atoms): 121 to 241 s each on 8 vCPUs (AMD EPYC, AMD EPYC 9755).", "r²SCAN single points at the full cutoff, on the fine mesh with a search for lower electronic states, and on the coarse mesh, in our DFT code (127 atoms): 830 s on 32 vCPUs (Intel Xeon)."]}